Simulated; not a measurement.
{"film": "amorphous In–Ga–Zn oxide (In:Ga:Zn = 3:1:2)", "defect": "one H in an oxygen vacancy", "method": "Plane-wave PAW DFT in VASP 6.6.1, with the potentials In_d, Ga_d_GW, Zn, O and H, at 450 eV, in a periodic amorphous cell of about 72 metal atoms, made self-consistent at the one k-point (¼, ¼, ¼). Each run begins with a rough one in PBEsol, which in a charged cell gives a BRMIX warning, as it starts from neutral atoms. Every run is a single point at a structure that r²SCAN relaxed in our DFT code, in a cell that a learned potential had quenched. A defect's structure is a minimum from a search about one site. It needn't be the lowest there, nor its charge the stable one. The cell has one defect for about 100 O, and a uniform background cancels any charge. Its O are matched to the perfect film's by the least movement, which also names any vacant site, and a distance from the defect is from the nearest of that site and its H. r²SCAN and LAK are meta-GGAs, and HSE06 is a screened hybrid. A shift is a core electron's binding energy, as XPS sees it, less its element's mean in the perfect cell. An initial-state shift has no hole, and is that of the depth of r²SCAN's 1s level, for the metals too. A shift with the hole comes from the cost in total energy of taking an electron from one atom's O 1s, In 3d, Ga 2p or Zn 2p shell and out of the cell, while the valence electrons relax, without spin, and the atoms and the other core electrons are held. That cost less the 1s level's depth is set against its mean over eight O, or two atoms of that metal, drawn at random from the perfect cell, and the difference is added to the initial-state shift. A defect's cell is aligned with the perfect one on the levels of the half of the atoms that lie furthest from the defect. The atoms described are any hydroxyl's O, the nearest metal to any H on metal and, where electrons are trapped, the nearby metal or pair of metals whose spheres gain most s electrons in r²SCAN. Beside an H, those must also match the metals that hold the electrons in our DFT code. If that leaves no O or no metal, the most changed one is added, which is that within 4 Å whose 1s level the defect moves most, up or down. In, Ga and Zn count as bonded to O within 2.65, 2.35 and 2.5 Å, and to H within 2.45, 2.2 and 2.25, and H to O within 1.3.", "film's_making": "The film is modelled by 7 cubic, periodic and stoichiometric cells of 168 atoms, with no surface and no hydrogen of their own. A learned potential cooled each from a melt, at 10 K/ps from 1,900 to 700 K, at no pressure. 1 more of this film's cells was dropped for beginning to crystallise. r²SCAN relaxed the cells to zero pressure, though a cube keeps a shear stress of about 1 GPa, and aged them: it put a vacancy (neutral, and +2) or a proton at each O, or a hydride beside each metal atom, relaxed, undid that and relaxed again, and kept any form that was over 0.04 eV lower with no O–O or metal–metal bond. A wider search can still find lower ones. A sputtered or ALD film isn't made so, and its structure may differ.", "known_errors": "An initial-state shift can have the wrong sign beside a defect: in our first 450 or so defects, r²SCAN's hole added 0.4 to 1.0 eV at a hydroxyl, and took 0.3 to 1.0 eV from a metal with trapped electrons, 0.2 ± 0.1 from a hydride's metal and 0.1 ± 0.2 from an O beside a vacancy. Beside a charged defect that was alone, with no free carriers, the shifts would be roughly 0.2 eV higher for each positive charge and lower for each negative one, which can be 100% of them, and that isn't added. The few drawn atoms leave the zero of the shifts with a hole unsure by about 0.04 eV, or 8% of a shift of 0.5 eV. In five defects' cells, a cutoff of 600 eV or four k-points moved r²SCAN's shifts by at most 0.01 eV, or 2% of their mean size. Between gases, such shifts were within about 5% of those of PySCF with all electrons, though each metal had only two or three gases. No larger cell was tried, and no second code has repeated a film.", "lab_check": "Against hydroxyls' measured O 1s shifts in eight crystalline hydroxides and oxyhydroxides, r²SCAN's were 14% (0.16 eV) off on average, mostly too small, which passes our bar of 25%. LAK's and HSE06's were 12% off. In amorphous InGaZnO₄, ZnGa₂O₄ and ZnAl₂O₄, seven separations of O 1s from a metal's line, less the same in that metal's own oxide, were 92% (0.23 eV) off in r²SCAN, which misses that bar, though the sources themselves scatter by 0.1 to 0.3 eV. The shifts of metal–metal bonds in GaSe and InSe had the right sign and were 33% too small, but are too few for a test. No shift at a vacancy or a hydride was checked.", "series": "XPS shifts: single H atoms in oxygen vacancies in amorphous In–Ga–Zn oxide (In:Ga:Zn = 3:1:2)", "cell": {"name": "cell 2, site 145", "atoms_with_no_defect": "In36 Ga12 Zn24 O96", "side_Å": 12.87, "film's_density_g/cm³": 6.19}, "charge": "−1", "hydrogen_is": "H on metal", "metals_about_the_vacant_site_in_the_perfect_film": "In2Ga", "atoms_within_4_Å_of_the_defect_or_described_below,_by_their_numbers_in_this_cell,_xyz_in_Å": "the vacant site: -0.03 0.13 0.30; H 167: 0.00 0.00 0.00; In 9: -0.60 -1.50 -0.71; In 2: 1.30 0.22 2.14; O 133: 0.52 2.11 1.40; Ga 46: -0.35 2.40 -0.31; O 99: -0.78 0.07 2.57; Ga 45: -1.14 1.89 2.44; O 81: 1.32 -2.23 -1.48; O 93: -0.51 -0.50 -2.90; O 73: -2.00 2.39 0.84; O 141: 2.99 -0.06 0.74; O 149: 1.43 2.54 -1.09; O 101: -1.46 2.13 -1.79; O 158: -0.65 -3.07 0.81; O 146: -2.53 -1.32 -1.58; Zn 68: 1.40 -0.55 -3.07; Zn 57: 3.11 1.51 -0.57; Ga 43: -0.70 1.30 -3.24; O 127: 1.61 -1.73 2.87; O 134: 2.91 0.22 -2.11; In 13: 3.20 -1.49 -0.95; In 11: -0.93 2.32 4.99", "about_this_form": ["Its H is bonded as at charge +1, and metals nearby trap the two further electrons. Except in Ga-rich films with no In, such forms nearly always lie over their site's form at +1 in HSE06, even with the Fermi level at the conduction edge."], "atoms": [{"line": "O 1s of atom 99", "is": "the most changed O within 4 Å", "neighbours_(and_how_many_O_each_metal_has)": "Ga at 1.86 Å (3 O), Zn at 1.89 Å (4 O), In at 2.12 Å (5 O)", "from_the_defect_Å": 2.38, "in_the_perfect_film": "Ga at 1.88 Å (5 O), Zn at 1.96 Å (4 O), In at 2.25 Å (6 O), In at 2.27 Å (6 O)", "moved_from_there_Å": 1.12, "initial-state_shift_in_r²SCAN_eV": -0.4, "of_which_the_change_from_the_perfect_film_eV": -0.9, "shift_with_the_hole_eV": {"r²SCAN": -0.4, "LAK": -0.44, "HSE06": -0.43}}, {"line": "In 3d of atom 9", "is": "the nearest metal to an H on metal", "neighbours": "O at 2.13, 2.18, 2.19 and 2.41 Å; H at 1.77 Å; nearest metal Zn at 3.23 Å", "from_the_defect_Å": 1.77, "in_the_perfect_film": "O at 2.04, 2.13, 2.17, 2.19 and 2.33 Å; nearest metal Zn at 3.21 Å", "moved_from_there_Å": 0.05, "initial-state_shift_in_r²SCAN_eV": 0.36, "of_which_the_change_from_the_perfect_film_eV": 0.22, "shift_with_the_hole_eV": {"r²SCAN": 0.19, "LAK": 0.19, "HSE06": 0.2}}, {"line": "In 3d of atom 11", "is": "a metal with a share of the trapped electrons", "neighbours": "O at 2.13, 2.17 and 2.30 Å; nearest metal Ga at 2.59 Å", "from_the_defect_Å": 5.25, "in_the_perfect_film": "O at 2.10, 2.13, 2.26, 2.27, 2.38 and 2.45 Å; nearest metal Ga at 2.90 Å", "moved_from_there_Å": 0.49, "s_electrons_gained_in_r²SCAN": 0.26, "initial-state_shift_in_r²SCAN_eV": 0.45, "of_which_the_change_from_the_perfect_film_eV": -0.43, "shift_with_the_hole_eV": {"r²SCAN": -0.08, "LAK": -0.07, "HSE06": -0.1}}, {"line": "Ga 2p of atom 45", "is": "a metal with a share of the trapped electrons", "neighbours": "O at 1.86, 1.88 and 1.97 Å; nearest metal In at 2.59 Å", "from_the_defect_Å": 2.98, "in_the_perfect_film": "O at 1.86, 1.88, 1.90, 1.95 and 2.28 Å; nearest metal Ga at 2.86 Å", "moved_from_there_Å": 0.42, "s_electrons_gained_in_r²SCAN": 0.06, "initial-state_shift_in_r²SCAN_eV": 0.17, "of_which_the_change_from_the_perfect_film_eV": -0.14, "shift_with_the_hole_eV": {"r²SCAN": -0.35, "LAK": -0.4, "HSE06": -0.38}}], "other_atoms_within_4_Å": {"columns": "the atom (and its neighbours), its distance from the defect in Å, its initial-state shift in r²SCAN, and the change in that from the perfect film, in eV", "rows": ["In 2 (5 O, was 6 O) 2.26 0.16 0.06", "O 133 (InGa2, was InGa3) 2.33 -0.25 0.09", "Ga 46 (5 O) 2.38 0.10 0.24", "O 81 (In3Zn) 2.99 0.00 -0.09", "O 93 (In2GaZn) 2.99 -0.35 -0.07", "O 73 (Ga2Zn2) 3.05 0.31 -0.10", "O 141 (In3Zn) 3.06 0.39 0.10", "O 149 (InGa2Zn) 3.11 -0.08 0.18", "O 101 (Ga2Zn) 3.14 0.23 0.12", "O 158 (In2Ga) 3.24 -0.01 -0.09", "O 146 (In2Zn2) 3.26 -0.12 -0.10", "Zn 68 (5 O) 3.42 0.02 -0.01", "Zn 57 (5 O) 3.50 -0.13 -0.02", "Ga 43 (4 O) 3.56 -0.20 -0.01", "O 127 (In3) 3.57 -0.39 0.07", "O 134 (InZn3) 3.60 -0.01 0.00", "In 13 (5 O) 3.66 0.16 -0.02"]}, "initial-state_shifts_in_r²SCAN_of_the_cell's_95_O": {"mean_change_from_the_perfect_film_of_the_12_within_4_Å_eV": -0.06, "greatest_eV": {"here": 1.04, "at_the_same_sites_in_the_perfect_film": 1.02}, "number_over_+0.8_eV": {"here": 1, "at_the_same_sites_in_the_perfect_film": 1}}, "rough_addition_to_the_shifts_beside_the_defect_if_it_were_alone,_with_no_background_or_free_carriers,_as_a_point_charge_in_the_film's_calculated_static_permittivity_eV": -0.19, "mean_seconds_for_one_hole_on_16_vCPUs,_with_the_last_two_starting_from_r²SCAN's_orbitals": {"the start in PBEsol": 209, "r²SCAN": 364, "LAK": 456, "HSE06": 2520}, "run_times": ["r²SCAN ground state, with core levels and field gradients, in VASP, 2 runs (168 atoms): 549 to 1,097 s each on 16 vCPUs (AMD EPYC).", "single points with a core hole in r²SCAN, then LAK, then HSE06, in VASP, 4 runs (168 atoms): 2,374 to 4,756 s each on 16 vCPUs (AMD EPYC, Intel Xeon).", "LAK ground state, with core levels and field gradients, in VASP (168 atoms): 759 s on 16 vCPUs (Intel Xeon).", "HSE06 ground state, with core levels and field gradients, in VASP (168 atoms): 3,993 s on 16 vCPUs (AMD EPYC)."]}